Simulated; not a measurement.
{"material": "amorphous Ba₂Sc₂O₅ on SiGe₃", "family": "amorphous insulators on silicon, germanium and other cubic channels", "design": {"channel": "SiGe3", "host": "Sc", "guest": "Ba", "share": 0.5, "nitrogen": 0}, "what": "one cell of amorphous Ba₂Sc₂O₅", "formula": "Ba22Sc22O55", "method": "Quenched from the melt with the learned potential PET-MAD, which also gave the vibrations, and relaxed with its cell in r²SCAN (our DFT code). The gap with vibrations is from one snapshot, so its difference from the gap at rest is noisy. A gap is at Γ. It passes over one filled level for every 20 anions, and up to as many empty ones that are spread over fewer than ten atoms. Our DFT code is version 0.2.0, and VASP is version 6.6.1, in our patched build r10. PET-MAD gives forces in two ways, as the gradient of its energy and by a quicker direct prediction, which needn't agree with it. This cell was quenched with the gradient, and the glasses in the method's own check against measurements with the direct forces. The optical permittivity is from r²SCAN in VASP.", "check_against_measurements": {"summary": "This method failed its check, against internal photoemission from one group on 12 channels and photoemission from seven groups on silicon. Between channels, a change in the insulator's conduction edge over the channel's valence edge was 0.68 eV off (root mean square), where 0.5 was allowed and predicting no change gives 0.70. A change of insulator was 0.69 eV off for electrons, against 0.64, and 0.87 for holes, against 0.92. Without silica, both were about twice as far off as predicting no change. Against internal photoemission, the conduction edges of insulators other than silica lay 0.5 eV too low on silicon, on average, and 0.5 eV too high on germanium. Barriers for holes were 0.7 eV too high on average, and Al₂O₃'s and HfO₂'s on silicon 0.9 to 2.3 eV too high. Nine of the alloy channels weren't compared, SiGe among them. The channel's gap, which the barrier for electrons subtracts, is unchecked, as are the density, the permittivity and the bonds.", "properties": {}}, "caveats": ["By our own rule, a cell is partly crystallised if its cations' strongest Bragg peak is over half a perfect crystal's. Glassy ones have 0.15 to 0.4 of it, and some lie between.", "The hybrid's gaps of these glasses can miss those of real films by about 2 eV either way. Silica's is 9.9 eV against a measured 8.9 (Afanas'ev and Stesmans, 2000)."], "quench_ps": 13.8, "partly_crystallised": false, "density_g_cm3": 4.098, "optical_permittivity_zz": 3.333, "gap_ev": {"r2scan": 2.624, "hse06": 3.429, "dielectric_dependent_pbe0": 4.556, "dielectric_dependent_pbe0_with_vibrations": 4.495}, "cations": {"Ba": {"anions_around": 5.091, "median_bond_angstrom": 2.663}, "Sc": {"anions_around": 4.636, "median_bond_angstrom": 2.034}}, "largest_force_left_ev_angstrom": 0.046, "structure_from_learned_potential": {"lattice_angstrom": [[12.556, 0.0, 0.0], [0.0, 12.556, 0.0], [0.0, 0.0, 12.556]], "sites_fractional": [["Sc", 0.3678, 0.5014, 0.7361], ["Sc", 0.1541, 0.1625, 0.2946], ["O", 0.2021, 0.0978, 0.1505], ["Ba", 0.791, 0.0173, 0.9649], ["Ba", 0.7971, 0.4349, 0.0009], ["O", 0.3869, 0.5203, 0.9011], ["Sc", 0.083, 0.2087, 0.5962], ["Ba", 0.4333, 0.1083, 0.3828], ["O", 0.3832, 0.9808, 0.9995], ["O", 0.3434, 0.7987, 0.839], ["Sc", 0.5039, 0.0065, 0.9002], ["O", 0.5707, 0.9091, 0.3627], ["Sc", 0.966, 0.2538, 0.8774], ["Ba", 0.6132, 0.223, 0.1365], ["O", 0.1006, 0.2326, 0.9729], ["O", 0.0523, 0.7226, 0.2914], ["O", 0.7282, 0.4787, 0.4545], ["Sc", 0.044, 0.5629, 0.2661], ["O", 0.1697, 0.0022, 0.926], ["O", 0.2304, 0.7993, 0.0947], ["Ba", 0.0843, 0.7074, 0.507], ["Ba", 0.2693, 0.1694, 0.8415], ["Sc", 0.8888, 0.7559, 0.3078], ["O", 0.5196, 0.5539, 0.7007], ["O", 0.8241, 0.7082, 0.4448], ["O", 0.8828, 0.5979, 0.2646], ["O", 0.9594, 0.0935, 0.9111], ["O", 0.797, 0.2576, 0.8879], ["Ba", 0.0502, 0.4686, 0.7083], ["O", 0.823, 0.9443, 0.7654], ["Sc", 0.6775, 0.9062, 0.7338], ["O", 0.1438, 0.8166, 0.659], ["Ba", 0.4814, 0.8108, 0.5117], ["O", 0.4354, 0.9977, 0.5528], ["Ba", 0.1658, 0.4152, 0.9932], ["Ba", 0.7369, 0.6172, 0.6227], ["Sc", 0.2592, 0.8738, 0.9583], ["Sc", 0.8908, 0.9853, 0.214], ["O", 0.24, 0.3052, 0.3151], ["Ba", 0.8596, 0.2628, 0.3098], ["O", 0.5941, 0.3699, 0.9548], ["O", 0.3629, 0.4569, 0.5648], ["Sc", 0.3509, 0.1101, 0.0903], ["Ba", 0.6351, 0.4969, 0.2771], ["Ba", 0.2404, 0.9779, 0.5752], ["Ba", 0.7404, 0.9216, 0.4626], ["O", 0.9821, 0.4338, 0.3575], ["O", 0.028, 0.0554, 0.5848], ["O", 0.7481, 0.3721, 0.1771], ["O", 0.0572, 0.2218, 0.4297], ["O", 0.3323, 0.3478, 0.7553], ["O", 0.9446, 0.9155, 0.3624], ["O", 0.8041, 0.8431, 0.2064], ["O", 0.0011, 0.1054, 0.2648], ["O", 0.7644, 0.0731, 0.1747], ["O", 0.1128, 0.5564, 0.127], ["Sc", 0.4387, 0.395, 0.9823], ["Ba", 0.0231, 0.9432, 0.7752], ["O", 0.3748, 0.2472, 0.0079], ["O", 0.9396, 0.5601, 0.5681], ["Sc", 0.2155, 0.7331, 0.7687], ["O", 0.6061, 0.8876, 0.8774], ["O", 0.1257, 0.7792, 0.8882], ["O", 0.2253, 0.169, 0.6427], ["Sc", 0.512, 0.1079, 0.643], ["Sc", 0.1225, 0.3769, 0.412], ["Sc", 0.6417, 0.2487, 0.8593], ["O", 0.982, 0.4152, 0.9066], ["Sc", 0.0761, 0.0788, 0.0247], ["Sc", 0.3141, 0.5634, 0.4551], ["O", 0.4414, 0.2286, 0.5548], ["O", 0.6089, 0.1171, 0.9448], ["O", 0.5175, 0.3188, 0.3065], ["O", 0.4124, 0.5314, 0.3359], ["O", 0.992, 0.95, 0.0958], ["O", 0.6241, 0.2388, 0.7037], ["O", 0.2137, 0.0493, 0.3812], ["Ba", 0.8139, 0.1419, 0.6602], ["Ba", 0.3021, 0.6268, 0.1738], ["O", 0.1749, 0.5322, 0.3756], ["O", 0.4665, 0.087, 0.187], ["Sc", 0.3094, 0.3057, 0.6054], ["O", 0.9955, 0.2592, 0.7199], ["Ba", 0.1534, 0.9036, 0.2527], ["O", 0.3003, 0.7161, 0.4729], ["Ba", 0.6048, 0.9213, 0.1804], ["Ba", 0.0305, 0.741, 0.0521], ["Sc", 0.869, 0.5409, 0.4258], ["Ba", 0.5644, 0.3872, 0.5652], ["O", 0.6494, 0.0215, 0.6308], ["O", 0.6431, 0.7804, 0.6503], ["O", 0.8369, 0.1094, 0.4551], ["O", 0.2261, 0.5816, 0.7253], ["Ba", 0.5135, 0.6936, 0.8442], ["O", 0.1538, 0.3603, 0.5645], ["O", 0.4415, 0.0728, 0.7773], ["Sc", 0.3841, 0.3847, 0.2744], ["Sc", 0.9811, 0.0613, 0.4314], ["O", 0.3982, 0.4457, 0.1276]]}, "structure_after_r2scan": {"lattice_angstrom": [[12.307, 0.018, 0.06], [0.018, 12.544, 0.371], [0.06, 0.371, 12.846]], "sites_fractional": [["Sc", 0.3636, 0.5047, 0.7251], ["Sc", 0.1567, 0.16, 0.2933], ["O", 0.2022, 0.0983, 0.1522], ["Ba", 0.794, 0.0094, 0.9738], ["Ba", 0.7926, 0.4348, 0.9854], ["O", 0.38, 0.513, 0.8875], ["Sc", 0.0821, 0.2085, 0.5921], ["Ba", 0.4433, 0.1106, 0.3845], ["O", 0.39, 0.9706, 0.0098], ["O", 0.342, 0.7985, 0.8424], ["Sc", 0.5051, 0.9985, 0.903], ["O", 0.5673, 0.9108, 0.3705], ["Sc", 0.965, 0.2525, 0.8744], ["Ba", 0.6149, 0.225, 0.1311], ["O", 0.0991, 0.2381, 0.9721], ["O", 0.0467, 0.7244, 0.2976], ["O", 0.7311, 0.4644, 0.456], ["Sc", 0.0374, 0.5676, 0.2678], ["O", 0.1767, 0.0067, 0.9334], ["O", 0.2263, 0.799, 0.0978], ["Ba", 0.095, 0.7105, 0.5129], ["Ba", 0.2692, 0.1757, 0.838], ["Sc", 0.8815, 0.7594, 0.3165], ["O", 0.5175, 0.5613, 0.6918], ["O", 0.8084, 0.7057, 0.4495], ["O", 0.8724, 0.6027, 0.2761], ["O", 0.962, 0.0927, 0.9156], ["O", 0.7952, 0.2561, 0.8871], ["Ba", 0.0574, 0.4622, 0.7007], ["O", 0.831, 0.9413, 0.782], ["Sc", 0.6857, 0.9013, 0.7449], ["O", 0.1467, 0.8198, 0.6628], ["Ba", 0.4772, 0.8073, 0.5214], ["O", 0.4423, 0.9971, 0.5588], ["Ba", 0.1542, 0.4253, 0.9904], ["Ba", 0.7364, 0.6171, 0.622], ["Sc", 0.2607, 0.8721, 0.961], ["Sc", 0.8907, 0.9907, 0.2216], ["O", 0.2453, 0.3006, 0.3111], ["Ba", 0.8576, 0.2685, 0.3097], ["O", 0.5927, 0.3666, 0.9463], ["O", 0.3638, 0.4626, 0.5566], ["Sc", 0.3525, 0.1041, 0.0877], ["Ba", 0.6433, 0.4951, 0.2767], ["Ba", 0.2417, 0.9833, 0.5749], ["Ba", 0.7349, 0.9233, 0.4758], ["O", 0.9807, 0.435, 0.3605], ["O", 0.0254, 0.0564, 0.5843], ["O", 0.7513, 0.3775, 0.1653], ["O", 0.0598, 0.2197, 0.4261], ["O", 0.3236, 0.3512, 0.7418], ["O", 0.9348, 0.9171, 0.371], ["O", 0.8072, 0.8468, 0.2047], ["O", 0.9982, 0.1092, 0.2709], ["O", 0.7606, 0.0759, 0.1799], ["O", 0.097, 0.5615, 0.1263], ["Sc", 0.4354, 0.3923, 0.9777], ["Ba", 0.032, 0.955, 0.7797], ["O", 0.3781, 0.2418, 0.9999], ["O", 0.9438, 0.5612, 0.5666], ["Sc", 0.2106, 0.7347, 0.7779], ["O", 0.6071, 0.8779, 0.8823], ["O", 0.1216, 0.7848, 0.8945], ["O", 0.2262, 0.1684, 0.6407], ["Sc", 0.5131, 0.106, 0.6471], ["Sc", 0.126, 0.3733, 0.4031], ["Sc", 0.6382, 0.2428, 0.86], ["O", 0.9771, 0.4168, 0.8917], ["Sc", 0.0801, 0.0819, 0.0278], ["Sc", 0.3209, 0.5621, 0.4369], ["O", 0.4459, 0.2304, 0.5537], ["O", 0.6089, 0.1079, 0.9483], ["O", 0.5228, 0.3125, 0.2949], ["O", 0.4215, 0.527, 0.3216], ["O", 0.9963, 0.9578, 0.1075], ["O", 0.6239, 0.2356, 0.7077], ["O", 0.2163, 0.0441, 0.3809], ["Ba", 0.8142, 0.1454, 0.6604], ["Ba", 0.2943, 0.6206, 0.1688], ["O", 0.1824, 0.5286, 0.3585], ["O", 0.4639, 0.0877, 0.1898], ["Sc", 0.3104, 0.3082, 0.5979], ["O", 0.0005, 0.2527, 0.7198], ["Ba", 0.1621, 0.9, 0.2561], ["O", 0.3033, 0.7139, 0.4548], ["Ba", 0.6013, 0.9259, 0.1893], ["Ba", 0.0191, 0.7558, 0.0607], ["Sc", 0.8684, 0.5388, 0.4318], ["Ba", 0.5685, 0.3889, 0.573], ["O", 0.6549, 0.021, 0.6434], ["O", 0.6501, 0.7807, 0.6616], ["O", 0.8318, 0.1141, 0.4585], ["O", 0.2231, 0.5909, 0.7198], ["Ba", 0.5112, 0.6883, 0.8395], ["O", 0.1537, 0.359, 0.5531], ["O", 0.4408, 0.0707, 0.7815], ["Sc", 0.3879, 0.382, 0.2652], ["Sc", 0.9778, 0.0626, 0.4339], ["O", 0.3921, 0.4422, 0.1175]]}, "run_times": ["r²SCAN and HSE06 on the channel's crystal in our DFT code (8 atoms): 227 s on 16 vCPUs (AMD EPYC).", "melt and quench of the insulator on the channel with PET-MAD, 10 runs (221 atoms): 769 to 3,725 s each on 16 vCPUs (AMD EPYC).", "r²SCAN relaxation of the stack in our DFT code, 10 runs (221 atoms): 287 to 853 s each on 16 vCPUs (AMD EPYC, Intel Xeon).", "melt, quench and vibrations of the glass with PET-MAD, on its energy's gradient, 6 runs (99 atoms): 3,218 to 3,469 s each on 4 vCPUs (AMD EPYC).", "r²SCAN relaxation of the glass in our DFT code, 6 runs (99 atoms): 123 to 470 s each on 16 vCPUs (AMD EPYC, Intel Xeon).", "levels of the glass in our DFT code, once with HSE06 and twice with dielectric-dependent PBE0, 6 runs (99 atoms): 305 to 366 s each on 16 vCPUs (AMD EPYC)."]}